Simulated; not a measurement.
{"formula": "Sr4RhO6", "space_group": "R-3c", "property": "surface energy and band edges", "of": {"face": "(1 1 -2 0)", "termination": "2 Sr, with 2 O at 0.12 Å beneath it as cut"}, "method": {"name": "r²SCAN on a slab, with HSE06 for the band edges that are marked so", "program": "dft", "known_error": "Magnets with a gap are untested, and on ten faces of other crystals ionisation energies were on average 0.8 eV too low in r²SCAN and 0.4 eV off in HSE06, and up to 1.7 and 1.1 too low."}, "notes": ["The slab was started in the crystal's magnetic order, and no other was tried at the face.", "The moments are sizes, for each element's outermost atoms, however deep those lie. Each is within a sphere whose radius is about 0.4 of its atom's shortest bond, so a change in that bond at the face changes the value by that alone.", "The cut breaks 24.1 Sr–O (2.58 to 2.78 Å) bonds per nm², for the two new faces together.", "The slab's atoms weren't shaken in DFT, so any distortion that orders the orbitals at the face may have been missed. In our tests with a U on six faces whose ions have a choice of orbitals, shaking lowered two surface energies, by 12 and 23%.", "The slab is bare and stoichiometric. A learned potential (PET-OMat) chose its cut and starting positions, from which r²SCAN relaxed it, with its middle held. A reconstruction may have been missed.", "The remaining notes are on the crystal's structure and ground state.", "r²SCAN can choose the wrong magnetic order, or give one to a crystal that really has none."], "caution": "The crystal's structure or ground state is in some doubt; see the notes after the results.", "values": {"surface_energy_J_per_m2": 0.89, "ionisation_energy_eV": 2.85, "electron_affinity_eV": 2.75, "ionisation_energy_hse06_eV": 3.78, "electron_affinity_hse06_eV": 2.31, "gap_at_face_eV": 0.11, "tensile_surface_stress_averaged_over_directions_N_per_m": 0.1, "outer_atoms_move_out_from_slab_middle_A": {"Sr": -0.26}, "moment_within_spheres_of_topmost_atoms_μB": {"Rh": 0.51}, "their_moment_within_spheres_in_the_crystal_μB": {"Rh": 0.52}}, "structure": {"cell": {"a": 9.725, "c": 11.852}, "sites": [["Sr", "6a", 0, 0, 0.25], ["Sr", "18e", 0.3677, 0, 0.25], ["Rh", "6b", 0, 0, 0], ["O", "36f", 0.0267, 0.1842, 0.4009]], "relaxed_in": "r²SCAN", "starting_structure": "a calculated one from the Materials Project", "slab": {"atoms": 110, "thickness_A": 24.4, "surface_cell": {"a": 6.84, "b": 9.7, "gamma": 90.2}}}, "ground_state": {"method": "r²SCAN", "program": "dft", "energy_above_hull_meV_per_atom": 0, "magnetic_order": "ferromagnetic", "kind_of_order_is_decided_in_this_method": false}, "notes_on_the_results": {"notes": ["The remaining notes are on the crystal's structure and ground state.", "The magnetic order is undecided, since the lowest states are too close to rank with confidence.", "A distortion to a lower symmetry strains the crystal by up to 0.8% and shifts atoms by up to 0.04 Å, which is averaged out in the structure that is given.", "Without a U, the gap in r²SCAN of a compound with moments on an open d shell can be several times too narrow.", "The ground state leaves out spin–orbit coupling, which is strong on Rh, and can change or remove the moments, and with them the order and any gap."]}, "run_times": {"this_property": ["The learned potential PET-OMat, first guess at the structure, which DFT may not use (22 atoms): 17 s on 4 vCPUs (Intel Xeon).", "The learned potential PET-OMat, screening and relaxations of candidate slabs, 4 runs: from 55 s (at most 96 atoms, 1 face) to 4.3 min (at most 96 atoms, 10 faces) on 16 vCPUs (AMD EPYC), summing to 9.5 min.", "r²SCAN relaxation in a fixed cell, 11 runs (spin-polarised, cell with vacuum): from 2.4 min (44 atoms, 16 k-points, 6 steps) to 17 min (110 atoms, 16 k-points, 7 steps) on 16 vCPUs (AMD EPYC), summing to 72 min.", "r²SCAN single point, 23 runs (spin-polarised): from 20 s (22 atoms, 5×5×5 k-mesh) to 25 min (110 atoms, 36 k-points, cell with vacuum) on 16 vCPUs (AMD EPYC), summing to 2.4 h.", "r²SCAN single point with band energies, 5 runs (spin-polarised): from 11 s (22 atoms, 54 k-points, bands at 1 k-point) to 23 min (110 atoms, 36 k-points, bands at 14 k-points, cell with vacuum) on 16 vCPUs (AMD EPYC), summing to 58 min.", "r²SCAN single point with band energies (22 atoms, 3×3×3 k-mesh, bands at 1 k-point, spin-polarised): 19 s on 4 vCPUs (AMD EPYC).", "HSE06 single point with band energies (22 atoms, 3×3×3 k-mesh, bands at 3 k-points, spin-polarised): 83 s on 16 vCPUs (AMD EPYC).", "HSE06 single point, 4 runs (spin-polarised, cell with vacuum): from 7.0 min (44 atoms, 9 k-points) to 14 min (66 atoms, 9 k-points) on 16 vCPUs (AMD EPYC), summing to 43 min.", "Together these used 88 vCPU-hours.", "These runs were for 4 cuts of its faces together."]}}